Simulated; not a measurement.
{"material": "amorphous SiO₂/largely crystalline HfO₂ with an oxide layer of 75% Ba and 25% Sc", "family": "dipole layers between amorphous silica and largely crystalline hafnia", "design": {"dopant": "Ba", "codopant": "Sc", "share": 25}, "added_cations_1e14_per_cm2": {"Ba": 5.44, "Sc": 1.81}, "method": "Learned potentials made this structure. NEP89 quenched the two films, and PET-MAD relaxed them, and then, with every mass set to 25 u, melted the middle of the stack at 5000 K, held it at 3200 K for 4.5 ps, cooled it to 1400 K in 9 ps and then to 100 K, and relaxed it. r²SCAN at 500 eV (PAW, Γ point, dipole correction) then relaxed it for up to 12 steps, towards 0.12 eV/Å. Atoms tagged 0 stayed where the potentials put them, and those tagged 2 moved as one body. The undoped stacks' and crystalline oxides' values were calculated beforehand in the DFT code, with the same PAW files. A threshold shift is the vacuum step of a blank, which is the same stack with a layer of HfO₂, less this stack's.", "check_against_measurements": "This method missed its check: for six elements, differences between mean shifts were 0.32 V off, where 0.25 was allowed and predicting no change gives 0.44. That supports a large change's direction, and not its size. The other quantities are unchecked. No measured shift was compared for Ba. Measured with Sc alone, in other stacks: −0.05 V for a whole film of its oxide, with fixed charge taken out (Adachi et al., ECS Transactions 11(4), 157, 2007).", "limits": "There is no silicon channel, gate metal or fixed charge, and the layer was put at the interface by hand. The potentials have no explicit long-range electrostatics. PET-MAD's energies favour large dipoles more than r²SCAN's do, so it probably exaggerates differences between layers. The slab's free faces can set its gap. The melt's height is fixed by an assumed volume for each oxide, which the added thickness mostly repeats.", "note": "This is one small glass. Its step scatters from glass to glass by 0.6 to 1.2 V, depending on the layer, so only the mean of many is a prediction. A state's shares are as the DFT code divides it among the atoms, and another division would give other shares.", "zero_of_the_shifts": "The blank only adds HfO₂ to HfO₂, which should shift nothing, yet its vacuum step lies 0.26 ± 0.05 V from that of the stack with no layer, for an unknown cause. So the zero of these shifts is unsure by about that much, and those from the blank were mostly more negative than the measured ones.", "threshold_shift_of_all_cells_V": {"mean": -1.13, "standard_error": 0.088, "cells": 126, "mean_from_the_stack_with_no_layer": -0.873}, "r2SCAN": {"vacuum_step_hafnia_less_silica_eV": 0.429, "slab_gap_eV": 3.674, "highest_filled_state_shares": {"Si": 0.0, "O": 0.95, "Hf": 0.05, "Sc": 0.0, "Ba": 0.0}, "lowest_empty_state_shares": {"Si": 0.28, "O": 0.68, "Hf": 0.0, "Sc": 0.0, "Ba": 0.03}, "threshold_shift_V": -1.696, "largest_force_left_eV_per_angstrom": 0.06, "dopants": {"Ba": {"effective_coordination_number": 5.67, "oxygen_bond_angstrom": 2.722, "share_of_its_oxygens_on_Si": 0.63, "share_of_its_oxygens_on_Hf": 0.37}, "Sc": {"effective_coordination_number": 4.68, "oxygen_bond_angstrom": 2.067, "share_of_its_oxygens_on_Si": 0.33, "share_of_its_oxygens_on_Hf": 0.67}}, "Si_O_Si_bridges": 44, "oxygens_on_one_Si": 9, "O_O_bonds": 0}, "structure_from_the_learned_potentials": {"cell_angstrom": [10.5, 10.5, 29.0], "elements": "Si O Si O O O O O O Si O O Si O O O Si O O O Si O O O Si O O O O O Si O Si Si Si Si Si Si O O O O O Si Si O O O Si O O Si O Si Si O O Si O Si O O O O Si O O O O O Si O O O O Hf O O O O Hf O O Hf O Hf Hf O O O O O Hf O Hf O Hf O Hf Hf Hf O Hf O Hf O Hf O Hf O O Hf O O Hf O Hf O O O O O O Hf Hf Hf Hf O O O O Hf O O O O O O O O O Hf O O Sc O Ba O O Ba O O O Sc O Ba O O Ba Ba Ba", "tags": "11010110011110111000000011111010111100011100100100101001100110111001000112222112122212121111211211121212221122211211221112111221122222221111221211111111111111111", "positions_angstrom": [[6.764, 6.697, 12.001], [8.015, 5.367, 12.36], [9.562, 9.841, 6.332], [1.284, 8.433, 14.271], [8.583, 8.67, 5.724], [7.156, 7.288, 13.527], [2.205, 1.412, 11.891], [3.155, 3.699, 7.888], [9.185, 4.072, 5.628], [4.007, 5.348, 11.375], [2.636, 0.46, 9.55], [0.136, 0.627, 10.409], [7.528, 8.437, 9.577], [2.905, 9.26, 7.62], [3.869, 8.591, 9.836], [5.816, 3.285, 9.78], [2.621, 9.372, 9.193], [1.441, 1.63, 7.323], [7.373, 2.01, 5.807], [2.531, 6.176, 7.338], [7.741, 3.559, 6.259], [5.068, 5.57, 7.617], [2.299, 7.861, 5.397], [6.284, 1.317, 8.079], [1.591, 1.35, 10.4], [1.336, 2.81, 9.649], [8.991, 9.141, 9.776], [3.072, 5.998, 12.458], [6.824, 9.886, 14.029], [8.574, 0.166, 7.349], [7.562, 8.544, 14.536], [7.752, 3.458, 7.914], [4.958, 8.995, 10.961], [6.994, 2.452, 9.026], [5.329, 2.9, 11.29], [3.721, 0.856, 12.36], [7.122, 0.737, 6.822], [2.515, 6.272, 5.72], [0.587, 4.054, 7.343], [9.064, 5.317, 14.768], [4.819, 1.361, 11.259], [3.591, 5.562, 9.772], [2.121, 0.061, 5.419], [1.067, 1.28, 5.754], [10.465, 8.291, 13.424], [4.037, 5.784, 5.243], [10.129, 0.573, 5.42], [1.18, 8.805, 9.733], [3.575, 5.255, 8.172], [0.416, 9.106, 6.844], [5.658, 5.488, 11.666], [7.108, 8.424, 6.423], [10.207, 6.801, 12.834], [5.492, 5.781, 6.057], [1.964, 9.177, 6.294], [6.331, 9.441, 10.13], [7.162, 3.777, 16.798], [1.657, 3.068, 8.06], [7.347, 8.009, 7.983], [9.498, 5.399, 13.189], [7.561, 7.132, 10.569], [6.373, 9.893, 6.264], [3.948, 3.708, 11.613], [10.316, 4.16, 12.614], [10.404, 9.498, 10.473], [0.985, 2.749, 5.045], [1.237, 5.369, 5.172], [8.104, 2.096, 10.101], [6.233, 7.219, 5.791], [6.572, 4.59, 5.731], [0.334, 4.105, 5.742], [10.347, 9.234, 12.061], [7.602, 9.698, 19.94], [2.263, 8.321, 22.134], [0.5, 3.388, 23.949], [4.012, 7.208, 22.421], [5.758, 5.801, 21.935], [0.594, 9.78, 19.47], [4.023, 1.677, 20.291], [7.516, 0.581, 23.886], [5.813, 0.222, 19.788], [4.008, 3.392, 23.948], [0.506, 0.579, 23.892], [4.006, 1.957, 22.423], [2.538, 4.134, 18.804], [0.512, 7.205, 22.428], [9.286, 5.798, 19.69], [7.504, 3.391, 23.945], [9.224, 1.894, 18.368], [9.262, 4.301, 18.103], [8.988, 9.784, 17.836], [0.534, 1.771, 20.269], [9.254, 4.54, 23.522], [2.205, 1.545, 18.223], [5.893, 5.788, 19.854], [2.25, 0.544, 21.938], [9.314, 0.284, 19.631], [2.368, 7.036, 18.212], [7.477, 3.041, 18.75], [2.254, 4.54, 23.523], [2.178, 0.355, 19.869], [5.756, 3.072, 22.128], [7.673, 8.388, 18.162], [4.004, 5.832, 23.889], [0.502, 1.954, 22.42], [4.018, 8.64, 23.949], [9.149, 3.79, 16.054], [0.454, 6.997, 20.335], [5.757, 4.542, 23.517], [7.512, 8.64, 23.947], [5.762, 8.324, 22.126], [4.11, 8.13, 18.211], [0.422, 4.556, 19.901], [9.255, 5.8, 21.942], [2.072, 5.882, 19.803], [7.428, 1.702, 20.304], [9.265, 9.793, 23.518], [9.266, 8.322, 22.134], [5.414, 4.093, 18.868], [3.65, 8.879, 16.504], [5.565, 6.602, 17.957], [0.517, 8.637, 23.955], [7.605, 4.551, 20.042], [3.911, 2.727, 18.453], [0.554, 3.059, 18.548], [7.507, 1.956, 22.416], [5.765, 9.79, 23.518], [7.452, 7.071, 20.152], [3.782, 9.626, 19.628], [5.759, 0.548, 21.935], [7.503, 5.833, 23.895], [7.512, 7.207, 22.422], [4.009, 0.581, 23.891], [2.253, 3.068, 22.137], [9.26, 0.547, 21.931], [2.248, 5.796, 21.939], [9.152, 7.005, 18.116], [5.817, 1.585, 18.282], [4.048, 6.714, 20.258], [7.259, 8.251, 16.09], [0.506, 5.829, 23.899], [2.263, 9.79, 23.523], [5.824, 9.35, 18.222], [9.254, 3.075, 22.129], [5.462, 4.783, 16.705], [3.98, 9.761, 12.071], [9.387, 4.297, 10.206], [8.211, 2.739, 14.617], [6.435, 2.926, 12.452], [5.386, 0.433, 15.926], [3.864, 1.295, 13.867], [0.524, 3.271, 16.433], [9.199, 8.778, 14.343], [6.934, 4.195, 13.871], [5.408, 5.017, 14.766], [8.283, 1.036, 12.654], [4.151, 3.236, 16.536], [5.475, 7.825, 11.894], [3.788, 7.81, 14.097], [2.635, 3.563, 14.311], [0.581, 8.516, 16.979]]}, "structure_after_r2SCAN": {"cell_angstrom": [10.5, 10.5, 29.0], "elements": "Si O Si O O O O O O Si O O Si O O O Si O O O Si O O O Si O O O O O Si O Si Si Si Si Si Si O O O O O Si Si O O O Si O O Si O Si Si O O Si O Si O O O O Si O O O O O Si O O O O Hf O O O O Hf O O Hf O Hf Hf O O O O O Hf O Hf O Hf O Hf Hf Hf O Hf O Hf O Hf O Hf O O Hf O O Hf O Hf O O O O O O Hf Hf Hf Hf O O O O Hf O O O O O O O O O Hf O O Sc O Ba O O Ba O O O Sc O Ba O O Ba Ba Ba", "tags": "11010110011110111000000011111010111100011100100100101001100110111001000112222112122212121111211211121212221122211211221112111221122222221111221211111111111111111", "positions_angstrom": [[6.732, 6.592, 11.882], [7.898, 5.243, 12.19], [9.562, 9.841, 6.332], [1.262, 8.24, 14.112], [8.583, 8.67, 5.724], [7.218, 7.226, 13.344], [2.191, 1.374, 11.861], [3.155, 3.699, 7.888], [9.185, 4.072, 5.628], [3.936, 5.343, 11.307], [2.628, 0.471, 9.51], [0.142, 0.556, 10.384], [7.566, 8.414, 9.567], [2.905, 9.26, 7.62], [3.961, 8.66, 9.8], [5.823, 3.309, 9.748], [2.671, 9.381, 9.195], [1.441, 1.63, 7.323], [7.373, 2.01, 5.807], [2.531, 6.176, 7.338], [7.741, 3.559, 6.259], [5.068, 5.57, 7.617], [2.299, 7.861, 5.397], [6.284, 1.317, 8.079], [1.572, 1.328, 10.376], [1.307, 2.789, 9.633], [9.067, 9.049, 9.664], [2.977, 5.969, 12.379], [6.936, 9.872, 13.571], [8.574, 0.166, 7.349], [7.538, 8.551, 14.259], [7.752, 3.458, 7.914], [5.035, 9.019, 10.959], [6.989, 2.459, 9.024], [5.296, 2.946, 11.255], [3.748, 0.888, 12.298], [7.122, 0.737, 6.822], [2.515, 6.272, 5.72], [0.587, 4.054, 7.343], [8.846, 5.041, 14.568], [4.792, 1.399, 11.153], [3.483, 5.607, 9.731], [2.121, 0.061, 5.419], [1.067, 1.28, 5.754], [10.42, 8.111, 13.312], [4.037, 5.784, 5.243], [10.129, 0.573, 5.42], [1.25, 8.76, 9.724], [3.575, 5.255, 8.172], [0.416, 9.106, 6.844], [5.579, 5.46, 11.456], [7.108, 8.424, 6.423], [10.114, 6.618, 12.738], [5.492, 5.781, 6.057], [1.964, 9.177, 6.294], [6.429, 9.452, 10.153], [6.921, 3.99, 16.346], [1.657, 3.068, 8.06], [7.347, 8.009, 7.983], [9.35, 5.228, 13.039], [7.568, 7.065, 10.475], [6.373, 9.893, 6.264], [3.867, 3.702, 11.5], [10.172, 3.998, 12.426], [10.438, 9.425, 10.426], [0.985, 2.749, 5.045], [1.237, 5.369, 5.172], [8.143, 2.136, 10.05], [6.233, 7.219, 5.791], [6.572, 4.59, 5.731], [0.334, 4.105, 5.742], [10.304, 9.088, 11.982], [7.395, 9.99, 19.583], [2.029, 8.617, 21.736], [0.266, 3.684, 23.551], [3.778, 7.503, 22.022], [5.523, 6.097, 21.537], [0.347, 10.093, 19.077], [3.806, 1.951, 19.904], [7.282, 0.877, 23.488], [5.579, 0.491, 19.416], [3.774, 3.688, 23.549], [0.272, 0.875, 23.494], [3.771, 2.252, 22.024], [2.356, 4.38, 18.512], [0.278, 7.5, 22.029], [9.08, 6.051, 19.319], [7.269, 3.686, 23.547], [8.931, 2.14, 17.759], [9.06, 4.51, 17.808], [8.729, 10.028, 17.441], [0.251, 2.061, 19.849], [9.02, 4.836, 23.124], [2.009, 1.816, 17.869], [5.664, 6.07, 19.482], [2.016, 0.84, 21.539], [9.057, 0.596, 19.175], [2.186, 7.261, 17.793], [7.197, 3.348, 18.388], [2.019, 4.835, 23.124], [1.954, 0.615, 19.495], [5.521, 3.368, 21.729], [7.458, 8.61, 17.856], [3.77, 6.127, 23.49], [0.268, 2.25, 22.022], [3.784, 8.936, 23.551], [9.017, 3.507, 15.935], [0.242, 7.297, 19.922], [5.523, 4.837, 23.118], [7.277, 8.936, 23.549], [5.528, 8.62, 21.727], [3.899, 8.41, 17.854], [0.236, 4.861, 19.573], [9.021, 6.096, 21.543], [1.864, 6.181, 19.428], [7.247, 1.992, 19.878], [9.031, 10.088, 23.12], [9.031, 8.618, 21.736], [5.217, 4.36, 18.485], [3.495, 9.17, 16.164], [5.353, 6.88, 17.588], [0.282, 8.933, 23.556], [7.362, 4.849, 19.677], [3.712, 2.966, 18.048], [0.457, 3.365, 18.26], [7.273, 2.252, 22.018], [5.53, 10.085, 23.119], [7.21, 7.362, 19.753], [3.546, 9.906, 19.254], [5.525, 0.843, 21.537], [7.269, 6.129, 23.496], [7.277, 7.503, 22.023], [3.774, 0.877, 23.492], [2.019, 3.364, 21.739], [9.026, 0.843, 21.532], [2.014, 6.092, 21.541], [8.941, 7.249, 17.748], [5.582, 1.845, 17.896], [3.825, 7.02, 19.87], [7.004, 8.439, 15.776], [0.272, 6.125, 23.501], [2.029, 10.086, 23.124], [5.622, 9.599, 17.898], [9.02, 3.37, 21.731], [5.253, 5.09, 16.375], [4.06, 9.79, 12.062], [9.366, 4.449, 10.033], [8.051, 2.438, 14.58], [6.347, 2.95, 12.456], [5.603, 0.527, 15.563], [3.894, 1.404, 13.774], [0.468, 3.429, 16.153], [9.201, 8.629, 14.28], [6.854, 4.151, 13.969], [5.328, 5.285, 14.448], [8.393, 1.128, 12.455], [3.899, 3.615, 16.185], [5.462, 7.76, 11.806], [3.789, 7.77, 14.0], [2.408, 3.645, 14.051], [0.394, 8.766, 16.655]]}, "run_times": ["melt and quench of 2 cells with the learned potential PET-MAD, 64 runs (161 atoms): 2,143 to 4,355 s each on 4 vCPUs (AMD EPYC, Intel Xeon).", "r²SCAN relaxation, 127 runs (161 atoms): 105 to 1,159 s each on 16 vCPUs (AMD EPYC, Intel Xeon).", "HSE06 single point, 4 runs (161 atoms): 403 to 1,160 s each on 16 vCPUs (AMD EPYC, Intel Xeon)."]}